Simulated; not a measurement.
{"material": "amorphous As₁₈Se₆₃Te₁₉", "family": "infrared chalcogenide glasses", "design": {"base": "Se", "second": "Te", "second_percent": 19, "third": "As", "third_percent": 18, "fourth": null, "fourth_percent": 0}, "nominal_atomic_percent": {"As": 18.0, "Se": 63.0, "Te": 19.0}, "method": "One cell of this glass. A learned potential (a NEP) made a melt of about 100 atoms at 1400 K. The DFT code then cooled it on r²SCAN+rVV10's own forces, from 1200 to 300 K at 14 K/ps under 0.3 GPa, at Γ, with large-core PAW datasets, a cutoff of 300 eV, a smearing of 0.15 eV, steps of 10 fs and a loose convergence of the electrons. It then relaxed the atoms and the volume at 0 K, with its usual datasets. One cell's values scatter about the glass's. The load was chosen to bring six trial glasses near their measured densities when a learned potential cooled them. So fast a quench leaves more disorder than a real glass has, and the composition may really crystallise or unmix. The DFT code calculated the cells in r²SCAN+rVV10 at Γ, without spin. A cell counts as relaxed if no force is over 0.15 eV/Å. A learned potential proposes how the ions follow a strain or a field, and directions in which it slides are pinned. That can leave one cell's modulus a fifth too high. The moduli are Voigt's averages, an upper bound. Neighbours are counted within 0.4 Å of the sum of their covalent radii but not across four-membered rings, and their means are over the atoms. The mean bond length averages each kind of bond's median. The formation energy is from the elements' crystals, in the same build and at the same cutoff but on their own k-meshes, with no correction. The electrons' responses are plain r²SCAN's. ε∞ and the Born charges are by perturbation theory, on a shifted 2×2×2 mesh. The spectrum is the DFT code's, of independent electrons on a 2×2×2 mesh, with the empty bands raised by HSE06's shift. Tauc's line is fitted where α is 100,000 to 400,000 per cm. The index is at 1550 nm, from that spectrum alone. The index leaves out the defects' absorption, below the Tauc gap or under 0.25 eV in r²SCAN. From that cut up to the foot of the range of Tauc's fit, or to 0.2 eV above the cut if that is higher, ε₂ is capped by a curve of Tauc's form, (1 − cut/E)², which is scaled to meet the spectrum there, so that ε₂ falls to zero with no step. That shape is a choice. The cut, and the share of ε₂ that the cap keeps, are the whole glass's. A nearly gapless cell's index can be a fifth from the others'. In plain r²SCAN this cell's gap is 0.81 eV at Γ, but 0.76 eV on the spectrum's mesh, so a gap at Γ overstates its band gap.", "check_against_measurements": "None of these values has been checked against measurements.", "atoms_in_the_cell": {"As": 18, "Se": 63, "Te": 19}, "density_g_per_cm3": 4.622, "youngs_modulus_gpa": null, "mean_coordination": 2.2, "mean_bond_length_angstrom": 2.471, "formation_energy_ev_per_atom": 0.035, "static_dielectric_constant": 13.27, "refractive_index": 3.005, "tauc_gap_ev": 1.223, "bulk_modulus_gpa": null, "shear_modulus_gpa": null, "electronic_dielectric_constant": 9.071, "hse06_gap_between_levels_at_gamma_ev": 1.187, "failures": [], "structure_relaxed_by_dft": {"cubic_cell_side_angstrom": 14.648, "positions_angstrom": {"As": [[10.467, 9.664, 9.299], [5.973, 4.235, 0.188], [13.823, 8.337, 11.76], [0.392, 0.33, 10.916], [6.231, 8.54, 9.008], [2.7, 12.142, 13.566], [5.747, 3.89, 10.694], [6.264, 11.566, 3.02], [12.217, 8.78, 2.604], [9.163, 11.39, 10.567], [13.061, 12.118, 4.126], [12.694, 11.826, 11.586], [10.716, 1.694, 5.355], [9.244, 12.926, 7.412], [8.499, 7.536, 2.224], [7.014, 1.7, 5.924], [12.93, 1.418, 6.612], [4.503, 14.456, 3.529]], "Se": [[10.507, 11.315, 12.521], [5.612, 3.495, 6.806], [9.141, 1.935, 7.153], [9.591, 13.163, 2.867], [2.708, 0.625, 2.164], [3.761, 13.923, 7.281], [4.182, 12.144, 4.094], [0.349, 10.755, 3.921], [6.082, 2.041, 12.197], [7.778, 7.638, 10.611], [0.928, 11.791, 1.771], [9.853, 10.574, 7.168], [1.786, 5.798, 1.707], [1.765, 4.569, 11.956], [8.397, 4.001, 0.275], [11.319, 10.405, 4.073], [7.003, 9.136, 12.282], [11.035, 5.995, 8.096], [7.771, 3.822, 9.332], [6.248, 7.723, 13.964], [10.206, 13.329, 9.601], [13.572, 3.65, 5.942], [3.162, 9.771, 13.801], [1.296, 3.51, 5.76], [3.441, 7.96, 11.018], [6.315, 12.847, 11.671], [6.403, 11.988, 13.838], [14.618, 7.267, 13.827], [9.403, 0.797, 2.326], [14.547, 0.866, 13.2], [4.545, 13.142, 0.081], [10.934, 4.051, 4.611], [11.216, 9.381, 0.474], [1.664, 11.247, 7.962], [4.323, 7.018, 9.018], [1.218, 10.923, 10.224], [11.699, 5.571, 0.385], [13.637, 12.654, 0.982], [10.492, 7.278, 3.468], [1.554, 8.074, 2.312], [13.617, 0.367, 1.854], [4.6, 8.711, 4.717], [5.65, 5.757, 2.066], [12.767, 10.42, 9.639], [3.427, 0.749, 5.5], [7.406, 7.507, 7.165], [3.426, 9.189, 1.434], [12.068, 7.814, 7.02], [13.948, 10.372, 13.064], [12.32, 1.799, 8.931], [9.302, 2.999, 10.898], [7.863, 12.809, 4.41], [6.767, 9.599, 4.332], [14.465, 2.379, 9.718], [7.399, 3.269, 4.062], [5.672, 2.087, 1.346], [7.026, 12.241, 7.984], [12.263, 0.234, 13.327], [8.756, 4.839, 5.119], [11.14, 2.253, 13.487], [13.737, 7.148, 5.468], [11.515, 7.541, 11.791], [0.458, 13.195, 7.349]], "Te": [[0.629, 0.275, 3.696], [5.915, 14.554, 8.602], [1.362, 7.548, 6.507], [4.259, 2.612, 8.85], [4.059, 6.445, 12.911], [11.464, 3.242, 1.268], [8.869, 9.911, 1.257], [3.64, 11.949, 11.056], [5.505, 6.533, 5.787], [14.111, 4.883, 13.181], [8.087, 0.69, 11.226], [2.979, 0.781, 11.481], [12.879, 12.075, 6.76], [3.578, 4.796, 3.2], [1.93, 5.078, 7.633], [9.166, 6.413, 14.436], [2.761, 2.762, 13.421], [7.727, 0.886, 0.406], [12.283, 5.598, 10.308]]}}, "notes_on_the_results": {"why_null": "Values of youngs_modulus_gpa, bulk_modulus_gpa and shear_modulus_gpa that aren't known to be sound are left out."}, "run_times": ["melt and quench on a learned NEP in LAMMPS, and an anneal on PET-MAD-S 1.6, of which only 4 hot melts are used here, 6 runs (100 atoms): 859 to 1,311 s each on 4 vCPUs (AMD EPYC, Intel Xeon).", "r²SCAN+rVV10 dynamics in the DFT code, for one of a quench's four stages, 16 runs (100 atoms): 179 to 273 s each on one H100.", "r²SCAN+rVV10 relaxation, 4 runs (100 atoms): 281 to 431 s each on 8 vCPUs (Intel Xeon).", "r²SCAN optical spectrum and HSE06 levels in the DFT code, 4 runs (100 atoms): 358 to 676 s each on 16 vCPUs (Intel Xeon).", "r²SCAN+rVV10 elastic constants in the DFT code, with the ions' moves proposed by the learned potential PET-MAD-S 1.6, 4 runs (100 atoms): 246 to 443 s each on 16 vCPUs (AMD EPYC, Intel Xeon).", "r²SCAN response to a field in the DFT code, 4 runs (100 atoms): 21 to 25 s each on one H100.", "r²SCAN+rVV10 force constants in the DFT code, along moves proposed by the learned potential PET-MAD-S 1.6, 4 runs (100 atoms): 148 to 204 s each on 16 vCPUs (AMD EPYC, Intel Xeon)."]}